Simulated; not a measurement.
{"formula": "C13H3BBr6F2N2S", "space_group": "P-1", "property": "Bader charges", "method": {"name": "r²SCAN+rVV10, with Bader's analysis of the density", "program": "our DFT code", "known_error": "In our tests on over 100 crystals, our DFT code's and VASP's mean charges of an element differed by 0.01 e in the median, and by about 0.3 e at most, in perchlorates, where our DFT code's match a calculation with all the electrons."}, "notes": ["Sites are numbered by element in the order of the structure's list, and are given only where an element's atoms differ by 0.05 e or more.", "A Bader charge is not an oxidation state: in a salt it's usually smaller, and in an alloy it also counts how the atoms share the space.", "Our own script averages the atoms' charges, and gives any maximum of the density on a bond between two like atoms of a non-metal or metalloid to those atoms."], "caution": "The crystal's structure or ground state is in some doubt; see the notes after the results.", "values": {"mean_charges_e": {"C": 0.11, "H": 0.12, "B": 2.43, "N": -1.5, "S": 0.39, "Br": 0.03, "F": -0.86}, "charges_of_unlike_sites_e": {"C1": 0.5, "C2": 0.41, "C3": 0.01, "C4": 0.07, "C5": 0.43, "C6": -0.05, "C7": 0.02, "C8": -0.05, "C9": -0.27, "C10": 0.06, "C11": 0.51, "C12": 0.04, "C13": -0.3, "Br1": 0.02, "Br2": 0.05, "Br3": -0.01, "Br4": -0.01, "Br5": 0.01, "Br6": 0.1}, "mean_basin_volumes_Å3": {"C": 9.7, "H": 6.2, "B": 1.2, "N": 11.9, "S": 24.8, "Br": 35.7, "F": 15.7}}, "structure": {"cell": {"a": 9.103, "b": 10.638, "c": 10.609, "alpha": 114.9, "beta": 99.75, "gamma": 89.88}, "sites": [["C", "2i", 0.0049, 0.2564, 0.239], ["C", "2i", 0.0432, 0.1642, 0.8625], ["C", "2i", 0.0693, 0.3087, 0.908], ["C", "2i", 0.0838, 0.924, 0.2183], ["C", "2i", 0.0897, 0.0635, 0.2418], ["C", "2i", 0.1526, 0.2897, 0.3156], ["C", "2i", 0.2059, 0.1686, 0.3174], ["C", "2i", 0.2112, 0.3455, 0.9891], ["C", "2i", 0.206, 0.8225, 0.382], ["C", "2i", 0.2117, 0.874, 0.2832], ["C", "2i", 0.2696, 0.2234, 0.9922], ["C", "2i", 0.3606, 0.8824, 0.2595], ["C", "2i", 0.4602, 0.8371, 0.3395], ["H", "2i", -0.0085, 0.3754, 0.8835], ["H", "2i", 0.3155, 0.1558, 0.3653], ["H", "2i", 0.3891, 0.9168, 0.1835], ["B", "2i", 0.1905, 0.9578, 0.8787], ["N", "2i", 0.0325, 0.8801, 0.8069], ["N", "2i", 0.1684, 0.1146, 0.9167], ["S", "2i", 0.3787, 0.788, 0.4483], ["Br", "2i", 0.0422, 0.8025, 0.4581], ["Br", "2i", 0.1252, 0.6216, 0.792], ["Br", "2i", 0.2559, 0.464, 0.3979], ["Br", "2i", 0.3141, 0.5204, 0.0724], ["Br", "2i", 0.3358, 0.1791, 0.6628], ["Br", "2i", 0.4577, 0.2075, 0.0788], ["F", "2i", 0.2416, 0.9395, 0.9995], ["F", "2i", 0.2887, 0.9096, 0.7849]], "relaxed_in": "r²SCAN+rVV10", "starting_structure": "a measured one from the Crystallography Open Database"}, "ground_state": {"method": "r²SCAN+rVV10", "program": "our DFT code", "energy_above_hull_meV_per_atom": 268, "magnetic_order": "none"}, "notes_on_the_results": {"notes": ["The basins leave out 4% of the cell, where the density is under 0.001 electrons per bohr³.", "The remaining notes are on the crystal's structure and ground state.", "In our tests on crystals of molecules, so narrow a gap in r²SCAN+rVV10 was typically 25 to 40% narrower than HSE06's, which may itself be too narrow."]}, "run_times": {"this_property": ["Our DFT code, r²SCAN+rVV10 single point with Bader charges (56 atoms, 48 k-points): 70 s on 16 vCPUs (Intel Xeon)."]}}